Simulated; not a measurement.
{"formula": "EuAg5", "space_group": "P6/mmm", "property": "surface energy and work function", "of": {"face": "(1 0 -1 1)", "terminations": ["EuAg2, with Ag at 1.12 Å beneath it as cut", "Ag, with Ag at 0.56 Å and Ag at 1.12 Å beneath it as cut"]}, "method": {"name": "r²SCAN on a slab", "program": "dft", "known_error": "In our r²SCAN tests on four faces of Fe and Ni, work functions were 0.25 to 1.0 eV too low, and Fe's mean surface energy matched measurement; other magnets' are untested."}, "notes": ["The slab was started in the crystal's magnetic order, and no other was tried at the face.", "The surface stress is rough: in our test on one face of a metal, it went from 0.8 to 1.9 N/m with the mesh and the thickness.", "The moments are sizes, for each element's outermost atoms, however deep those lie. Each is within a sphere whose radius is about 0.4 of its atom's shortest bond, so a change in that bond at the face changes the value by that alone.", "The cut breaks 23.7 Ag–Ag (2.82 to 3.25 Å) and 23.7 Eu–Ag (3.25 to 3.65 Å) bonds per nm², for the two new faces together.", "The slab's two sides differ, so its energy and stress are their means, and any pair of numbers is in the order of the terminations.", "The slab is bare and stoichiometric. A learned potential (PET-OMat) chose its cut and starting positions, from which r²SCAN relaxed it, with its middle held. A reconstruction may have been missed, and no other thickness was tried.", "The remaining notes are on the crystal's structure and ground state.", "r²SCAN puts Eu's filled 4f levels too high, which narrows the gap of a compound of divalent Eu or closes it, and its volume can be 5% too small.", "r²SCAN can choose the wrong magnetic order in a metal."], "values": {"mean_surface_energy_J_per_m2": 0.92, "work_function_eV": [3.13, 4.05], "mean_tensile_surface_stress_averaged_over_directions_N_per_m": 0.7, "outer_atoms_move_out_from_slab_middle_A": [{"Ag": -0.12, "Eu": -0.28}, {"Ag": -0.11}], "moment_within_spheres_of_topmost_atoms_μB": [{"Eu": 6.96}, {"Eu": 6.89}], "their_moment_within_spheres_in_the_crystal_μB": [{"Eu": 6.9}, {"Eu": 6.9}]}, "structure": {"cell": {"a": 5.635, "c": 4.629}, "sites": [["Eu", "1a", 0, 0, 0], ["Ag", "2c", "1/3", "2/3", 0], ["Ag", "3g", 0.5, 0, 0.5]], "relaxed_in": "r²SCAN", "starting_structure": "a measured one from the Crystallography Open Database", "slab": {"atoms": 24, "thickness_A": 13.4, "surface_cell": {"a": 5.64, "b": 7.29, "gamma": 67.3}}}, "ground_state": {"method": "r²SCAN", "program": "dft", "energy_above_hull_meV_per_atom": 0, "magnetic_order": "ferromagnetic"}, "notes_on_the_results": {"notes": ["Another cut of this face gives 0.91 J/m², as the mean of its two sides.", "Another cut of this face gives 0.92 J/m²."]}, "run_times": {"this_property": ["The learned potential PET-OMat, first guess at the structure, which DFT may not use (6 atoms): 8 s on 4 vCPUs (AMD EPYC).", "The learned potential PET-OMat, screening and relaxations of candidate slabs, 3 runs (at most 96 atoms): from 34 s (1 face) to 3.0 min (12 faces) on 16 vCPUs (AMD EPYC), summing to 4.3 min.", "r²SCAN relaxation in a fixed cell, 6 runs (spin-polarised, cell with vacuum): from 27 s (18 atoms, 49 k-points, 3 steps) to 5.6 min (48 atoms, 20 k-points, 4 steps) on 16 vCPUs (AMD EPYC), summing to 16 min.", "r²SCAN single point, 9 runs (spin-polarised): from 27 s (6 atoms, 2,000 k-points) to 7.6 min (48 atoms, 40 k-points, cell with vacuum) on 16 vCPUs (AMD EPYC), summing to 23 min.", "r²SCAN single point, 2 runs (6 atoms, spin-polarised): 28 s (1,500 k-points) and 1.9 min (1,680 k-points) on 4 vCPUs (AMD EPYC).", "Together these used 12 vCPU-hours.", "These runs were for 6 cuts of its faces together."]}}